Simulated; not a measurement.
{"formula": "Sn2GeTe3", "space_group": "Pm", "property": "orbital make-up of the electronic states", "method": {"name": "r²SCAN+rVV10, with Löwdin's projections of the states", "program": "our DFT code", "known_error": "In our tests on 61 crystals, our DFT code and VASP agreed within 0.05 eV on a centre and 1 point on a share nine times in ten, but another choice of orbitals often changes a share by 10 to 60% of itself, and typically moves a centre by 0.1 eV, or by 0.3 for an early metal's d and 0.7 for a metal's p."}, "notes": ["Our DFT code projects the states on free atoms' orbitals, made orthogonal by Löwdin's method, and our own script averages over energy, so counts and shares are approximate.", "A shell's centre is the mean energy of the middle 80% of its filled states, over all its element's atoms, and its marks are the means around their 10% and 90% points. Its count includes its share of the bonds, so a formally empty shell has one too.", "Energies are from the valence-band top, and states are counted down to −17 eV. A shell may have gaps between its marks, so its centre is a mean and needn't be a level. Weight in a distant band can pull a mark far out, and the centre too.", "The shares of the highest filled and the lowest empty state are means over any states that are degenerate with them. Those within 0.3 eV can differ, since a flatter band nearby can outweigh that state.", "The rest of the states lies in shells that aren't named, such as most elements' outer s, or in no orbital, as between the atoms.", "These states are calculated without spin–orbit coupling, which would split Sn 5p and Te 5p, and could mix or swap the make-up of the band edges.", "The remaining notes are on the crystal's structure and ground state.", "The ground state's band edges weren't searched for again with spin–orbit coupling, so its gap with that may be too wide. The ground state's two gaps alone don't show whether spin–orbit coupling has inverted the bands."], "caution": "The crystal's structure or ground state is in some doubt; see the notes after the results.", "structure": {"cell": {"a": 12.523, "b": 4.368, "c": 13.471, "beta": 91.91}, "sites": [["Sn", "1a", 0, 0, 0], ["Sn", "1a", 0.0003, 0, 0.6657], ["Sn", "1a", 0.0038, 0, 0.3346], ["Sn", "1a", 0.5011, 0, 0.6713], ["Sn", "1a", 0.5035, 0, 0.0046], ["Sn", "1a", 0.5062, 0, 0.3382], ["Sn", "1b", 0.2552, 0.5, 0.8269], ["Sn", "1b", 0.2573, 0.5, 0.1689], ["Ge", "1b", 0.2661, 0.5, 0.4959], ["Ge", "1b", 0.758, 0.5, 0.8208], ["Ge", "1b", 0.7598, 0.5, 0.1554], ["Ge", "1b", 0.7633, 0.5, 0.4884], ["Te", "1a", 0.2434, 0, 0.67], ["Te", "1a", 0.2441, 0, 0.0126], ["Te", "1a", 0.2476, 0, 0.3556], ["Te", "1a", 0.7442, 0, 0.684], ["Te", "1a", 0.7457, 0, 0.0186], ["Te", "1a", 0.7482, 0, 0.3516], ["Te", "1b", 0.4903, 0.5, 0.513], ["Te", "1b", 0.4973, 0.5, 0.8465], ["Te", "1b", 0.4996, 0.5, 0.1806], ["Te", "1b", 0.9851, 0.5, 0.8421], ["Te", "1b", 0.9873, 0.5, 0.1763], ["Te", "1b", 0.9871, 0.5, 0.5087]], "relaxed_in": "r²SCAN+rVV10", "starting_structure": "a calculated one from the Alexandria database"}, "values": {"filled_shells": {"Sn 5s": {"electrons_per_atom": 1.9, "centre_eV": -6.58, "lower_mark_eV": -9.9, "upper_mark_eV": -1.3}, "Sn 5p": {"electrons_per_atom": 2.0, "centre_eV": null, "lower_mark_eV": null, "upper_mark_eV": -1.5}, "Ge 4s": {"electrons_per_atom": 1.9, "centre_eV": -7.83, "lower_mark_eV": -11.2, "upper_mark_eV": -1.9}, "Ge 4p": {"electrons_per_atom": 2.2, "centre_eV": null, "lower_mark_eV": null, "upper_mark_eV": -1.6}, "Te 5s": {"electrons_per_atom": 1.8, "centre_eV": -11.79, "lower_mark_eV": -12.8, "upper_mark_eV": -7.5}, "Te 5p": {"electrons_per_atom": 4.2, "centre_eV": -3.33, "lower_mark_eV": -7.0, "upper_mark_eV": -1.3}}, "shares_within_0.3_eV_of_the_valence_band_top_percent": {"Te 5p": 46, "Sn 5s": 23, "Sn 5p": 15, "Ge 4p": 7, "Te 5s": 4, "Ge 4s": 2, "the rest": 3}, "shares_within_0.3_eV_of_the_conduction_band_bottom_percent": {"Sn 5p": 46, "Ge 4p": 28, "Te 5s": 14, "Te 5p": 6, "Sn 5s": 1, "the rest": 4}, "shares_of_the_highest_filled_state_percent": {"Te 5p": 37, "Sn 5s": 24, "Sn 5p": 16, "Ge 4p": 11, "Te 5s": 8, "the rest": 4}, "shares_of_the_lowest_empty_state_percent": {"Sn 5p": 57, "Te 5s": 23, "Ge 4p": 16, "the rest": 4}}, "ground_state": {"method": "r²SCAN+rVV10", "program": "our DFT code", "energy_above_hull_meV_per_atom": 24, "magnetic_order": "none"}, "notes_on_the_results": {"notes": ["Part of Sn 5p lies far down, among the s bands, which pull its lower mark down to −11.2 eV, and can pull its centre too, which comes out at −4.19 eV, so neither is given as a value.", "Part of Ge 4p lies far down, among the s bands, which pull its lower mark down to −10.1 eV, and can pull its centre too, which comes out at −3.85 eV, so neither is given as a value.", "The remaining notes are on the crystal's structure and ground state.", "In r²SCAN+rVV10, a gap as narrow as this crystal's is often half the real one, or less."]}, "run_times": {"this_property": ["Our DFT code, r²SCAN+rVV10 single point with density of states (24 atoms, 63 k-points, 325-point k-mesh for the density of states): 4.4 min on 16 vCPUs (AMD EPYC)."]}}